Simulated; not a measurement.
{"formula": "Y2MnIr3P4", "space_group": "P-4m2", "property": "electric field gradients and quadrupole couplings", "method": {"name": "r²SCAN", "program": "dft", "known_error": "These runs use the DFT code's usual PAW data, as the ground state did."}, "notes": ["The gradients are for atoms at rest. Vzz is the tensor's principal value of largest size. A coupling is the size of eQVzz/h, for the isotope's tabulated quadrupole moment Q (Stone, IAEA, INDC(NDS)-0833, 2021). A site's number counts its element's sites in the structure's order.", "Spin–orbit coupling is left out, which can move the gradients at and beside Ir. In our tests it moved some heavy elements' by next to nothing, and Bi's in Bi₂Se₃ by over half.", "The remaining notes are on the crystal's structure and ground state.", "A non-collinear magnetic order, of which none was calculated, may be lower.", "r²SCAN can give a metal moments that are too large, or that the real one lacks, and can choose the wrong order."], "caution": "Some of these results are doubtful; see the notes after them.", "structure": {"cell": {"a": 4.128, "c": 9.534}, "sites": [["Y", "2g", 0, 0.5, 0.2607], ["Mn", "1a", 0, 0, 0], ["Ir", "1b", 0.5, 0.5, 0], ["Ir", "2g", 0, 0.5, 0.6128], ["P", "1c", 0.5, 0.5, 0.5], ["P", "1d", 0, 0, 0.5], ["P", "2g", 0, 0.5, 0.8613]], "relaxed_in": "r²SCAN", "starting_structure": "a calculated one from the Alexandria database"}, "values": {"sites": {"Y": {"Vzz_1e21_V_per_m2": 1.0, "asymmetry": 0.47}, "Mn": {"Vzz_1e21_V_per_m2": 0.33, "asymmetry": 0.62, "isotope": "55Mn", "quadrupole_coupling_size_MHz": 2.66, "highest_NQR_line_MHz": 0.748}, "Ir1": {"Vzz_1e21_V_per_m2": -3.93, "asymmetry": 0.55, "Vzz_axis": "along c", "isotope": "191Ir", "quadrupole_coupling_size_MHz": 77.6, "highest_NQR_line_MHz": 40.7}, "Ir2": {"Vzz_1e21_V_per_m2": -6.78, "asymmetry": 0.91, "isotope": "191Ir", "quadrupole_coupling_size_MHz": 134, "highest_NQR_line_MHz": 75.6}, "P1": {"Vzz_1e21_V_per_m2": -1.82, "asymmetry": 0.04}, "P2": {"Vzz_1e21_V_per_m2": -2.11, "asymmetry": 0.08}, "P3": {"Vzz_1e21_V_per_m2": 2.42, "asymmetry": 0.65}}}, "ground_state": {"method": "r²SCAN", "program": "dft", "energy_above_hull_meV_per_atom": 75, "magnetic_order": "antiferromagnetic"}, "notes_on_the_results": {"notes": ["At Ir1, a coarser mesh of k-points changes the gradient by 6%.", "At Ir2, a coarser mesh of k-points changes the gradient by 6%.", "By Löwdin's projections in the DFT code, Ir1's d orbitals hold 8.17 electrons, and dxy + dx²−y² − (dxz + dyz)/2 − dz² is −0.03, with z along the axis of Vzz; Ir2's d orbitals hold 8.06 electrons, and dxy + dx²−y² − (dxz + dyz)/2 − dz² is −0.11, with z along the axis of Vzz. These counts move charge from anions to cations, so they compare only between sites with like neighbours, and to about 0.03 electron. A positive imbalance makes Vzz more positive, but uneven p orbitals, which aren't counted, often outweigh it.", "The gradient at Ir1 and Ir2 is less sure than the known error says.", "At Y, Mn, P1, P2 and P3, a coarser mesh of k-points may change the gradient by up to a quarter, or by 0.04 × 10²¹ V/m² where it is small.", "The gradients are those of the magnetic state, whose order, uneven filling of the orbitals or slight distortion can give a site a gradient or an asymmetry that the structure's symmetry forbids. Where it makes a site's atoms differ, the largest is given. Vzz runs from −3.93 to −3.60 at Ir1, from ±5.78 to 6.78 at Ir2, from +0.88 to +1.00 at Y, from −1.82 to −1.73 at P1 and from +1.98 to +2.42 at P3. An NQR line leaves out the hyperfine field of that order, which would split it.", "Where the asymmetry is near 1, Vzz's sign and axis say little.", "The remaining notes are on the crystal's structure and ground state.", "In its magnetic order, a distortion shifts atoms by up to 0.02 Å, which is averaged out in the structure that is given."]}, "run_times": {"this_property": ["r²SCAN single point with electric field gradients (40 atoms, 160 k-points, spin-polarised): 8.5 min on 16 vCPUs (Intel Xeon).", "r²SCAN single point with electric field gradients on a coarser k-mesh as a check (40 atoms, 90 k-points, spin-polarised): 5.7 min on 16 vCPUs (Intel Xeon).", "r²SCAN single point (40 atoms, 288 k-points, spin-polarised): 12 min on 16 vCPUs (AMD EPYC).", "Together these used 6.9 vCPU-hours."]}}